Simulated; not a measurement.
{"formula": "PbEuBr4", "space_group": "R-3m", "property": "plasma frequency and Fermi velocity", "method": {"name": "r²SCAN+rVV10", "program": "The DFT code and BoltzTraP2 26.3.1", "known_error": "In our tests on 28 metals, its plasma frequencies missed the measured ones by 13% in the median and were mostly too high, most of all in the magnets Fe and FeSn, at 1.7 and 2.6 times the measured."}, "notes": ["BoltzTraP2 interpolated the bands from 132 irreducible k-points. The sums over the Fermi surface are at 300 K, without spin–orbit coupling. The plasma frequency is Drude's, unscreened. All electrons are taken to have one mean free path λ, which isn't calculated. Correlations that make electrons heavier are left out.", "These are the figures of the magnetic order that is given, and can change much with that order.", "The remaining notes are on the crystal's structure and ground state.", "r²SCAN can make the volume of a compound of divalent Eu 5% too small."], "caution": "Some of these results are doubtful; see the notes after them.", "values": {"plasma_frequency_eV": 0.29, "rms_fermi_velocity_1e5_m_per_s": 1.28, "resistivity_times_mean_free_path_1e-16_ohm_m2": null, "lowest_plasma_frequency_eV": 0.06, "highest_plasma_frequency_eV": 0.36, "resistivity_times_mean_free_path_along_best_axis_1e-16_ohm_m2": 750, "resistivity_times_mean_free_path_along_worst_axis_1e-16_ohm_m2": null, "spin_polarisation_of_current_percent": -5}, "structure": {"cell": {"a": 4.434, "c": 74.494}, "sites": [["Pb", "3a", 0, 0, 0], ["Pb", "3b", 0, 0, 0.5], ["Eu", "6c", 0, 0, 0.0835], ["Br", "6c", 0, 0, 0.1888], ["Br", "6c", 0, 0, 0.2712], ["Br", "6c", 0, 0, 0.3555], ["Br", "6c", 0, 0, 0.4382]], "relaxed_in": "r²SCAN+rVV10", "starting_structure": "a calculated one, made by putting other elements into a structure from the Materials Project or the Crystallography Open Database and relaxing it with the learned potential PET-OMat"}, "ground_state": {"method": "r²SCAN+rVV10", "program": "dft", "energy_above_hull_meV_per_atom": 52, "magnetic_order": "ferromagnetic", "kind_of_order_is_decided_in_this_method": false}, "notes_on_the_results": {"notes": ["The plasma frequency is 0.36 eV in the ab plane and 0.06 along c, with a root mean square of 0.29.", "The resistivity times λ is 750 × 10⁻¹⁶ Ω m² in the ab plane and 16000 along c, with a harmonic mean of 1100. A product of over 999 isn't given as a value, since it is only rough, and the k-mesh's noise can make it far too low.", "The mean plasma frequency is 0.20 eV for the majority spin and 0.21 eV for the minority spin, which add in squares. In these sums the two spins have 0.06 and 0.01 states per eV and atom, with root-mean-square velocities of 0.98 and 2.14 × 10⁵ m/s. With one relaxation time, the current's spin polarisation is 5%, in favour of the minority spin.", "A plasma frequency under 0.2 eV may be mostly the k-mesh's noise.", "r²SCAN+rVV10 puts europium's filled 4f states too high, so the real crystal may be a semiconductor, with no Fermi surface.", "In this method it has few carriers, whose number rests on a slight overlap of the bands, so these figures are only rough.", "The remaining notes are on the crystal's structure and ground state.", "The magnetic order is undecided, since the lowest states are too close to rank with confidence.", "r²SCAN puts europium's filled 4f states too high, which often closes a gap, and then makes its magnetic order unreliable. In that functional the crystal's electrons nearly fill whole bands, so the real one may well be a semiconductor.", "Spin–orbit coupling takes the ground state's density of states at the Fermi level from 0.12 to 0.97 per eV per atom. So large a change may come from a sharp peak, and is then unreliable.", "r²SCAN+rVV10 can choose the wrong magnetic order in a metal."]}, "run_times": {"this_property": ["r²SCAN+rVV10 single point with band energies, 5 runs (12 atoms, 242 k-points, spin-polarised): from 22 s (bands at 60 k-points) to 82 s (bands at 320 k-points) on 16 vCPUs (Intel Xeon), summing to 4.2 min.", "BoltzTraP2, band interpolation and Boltzmann transport, 3 runs (12 atoms, 18 bands): from 4 s (30 irreducible k-points) to 5 s (132 irreducible k-points) on 4 vCPUs (AMD EPYC), summing to 14 s.", "Together these used 68 vCPU-minutes."]}}